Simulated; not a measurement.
{"formula": "VSiP", "space_group": "C2/m", "property": "optical response and colour of a metal", "method": {"name": "r²SCAN", "program": "dft", "known_error": "In our tests on 21 metals, its reflectance near 633 nm missed the measured one by 4 percentage points in the median, but by 19 to 28 in copper, TiN and AuAl₂, and in an earlier test by 38 in VN."}, "notes": ["The spectrum is that of independent particles, without local fields or spin–orbit coupling. The free electrons' damping isn't calculated, but taken as 0.1 eV. The transitions between bands are smeared by 0.1 eV, and their lifetimes, which would smooth peaks and dips, are left out.", "A reflectance is a flat surface's at normal incidence, and the colour is that of its mirror reflection in daylight. They and ε are means over polarisations. The film is free-standing and has that mean ε, and the sunlight is AM1.5G. The sphere is far smaller than the wavelength, and a value for a range is a mean over photon energy. The dip is the lowest clear local minimum from 390 to 750 nm, and its place is only rough.", "The lowest plasmon is taken as the first energy at which ε₁ rises through zero with an ε₂ under 2, or under 5 if that zero is sharp."], "values": {"unscreened_plasma_energy_of_free_electrons_eV": 2.44, "least_unscreened_plasma_energy_over_polarisations_eV": 2.27, "polarisation_of_plasmon_and_onset": "in the direction in which the crystal conducts best", "lowest_plasmon_eV": null, "interband_onset_eV": null, "reflectance_percent": {"450 nm": 54, "550 nm": 52, "633 nm": 55, "650 nm": 55}, "permittivity_at_633_nm": {"ε1": 20, "ε2": 29}, "dip_in_reflectance": {"wavelength_nm": 530, "reflectance_percent": 52}, "interband_ε2": {"0.5 eV": 5.2, "0.75 eV": 6.9, "1 eV": 13, "1.25 eV": 17, "1.5 eV": 27, "2 eV": 28, "3 eV": 31, "5 eV": 20}, "colour_CIELAB": {"L*": 78, "a*": 2, "b*": -1, "C*": 3}, "sunlight_absorbed_by_an_opaque_piece_percent": 47, "daylight_through_a_10_nm_film_percent": 16, "width_of_hyperbolic_range_eV": 0.0, "absorption_of_a_small_sphere_in_water_um2_per_um3": {"400 to 700 nm": 6.0, "700 to 1350 nm": 1.7}, "mean_interband_ε2_from_800_to_2500_nm": 14}, "structure": {"cell": {"a": 8.155, "b": 3.113, "c": 6.279, "beta": 112.71}, "sites": [["V", "4i", 0.0017, 0, 0.2633], ["Si", "4i", 0.3391, 0, 0.9248], ["P", "4i", 0.3359, 0, 0.4075]], "relaxed_in": "r²SCAN", "starting_structure": "a calculated one from the Alexandria database"}, "ground_state": {"method": "r²SCAN", "program": "dft", "energy_above_hull_meV_per_atom": 121, "magnetic_order": "none"}, "notes_on_the_results": {"notes": ["The free electrons' plasma energy is 2.44 eV (2.6 along b, 2.4 nearly perpendicular to the bc plane and 2.3 at 5° from c). The plasmon is given for light polarised in the direction in which the crystal conducts best. That polarisation's ε₁ first rises through zero at 0.45 eV, but with an ε₂ of 12 that is too damped to count as a plasmon. That polarisation has no plasmon up to 21 eV.", "Up to 8 eV, the mean ε₂ of the transitions between bands has local peaks of 30 at 1.7 eV, 31 at 3.0 eV and 24 at 5.8 eV. For light polarised in the direction in which the crystal conducts best, the ε₂ of the transitions between bands is already over 1 at 0.3 eV, the lowest energy that is looked at, so no onset is given.", "At 633 nm, depending on the polarisation, the reflectance runs from 51 to 61%, a contrast of 10 points.", "The absorption of a small sphere of it in water has no strong, clear peak between 0.5 and 5 eV, but rises to 25 μm² per μm³ by 5 eV. The sphere's plasmon needs ε₁ near −3.5 and a small ε₂.", "From 4.04 eV to 5.75 eV, ε₁ is negative for one polarisation and positive for another, and that is the widest of several such stretches. But to count as hyperbolic it has to be larger in size than ε₂ in both, and no such range is 0.05 eV wide. Within that stretch it comes nearest at 5.20 eV, where ε is −4.2 + 19i at 7° from c and 5.8 + 25i nearly perpendicular to the bc plane."]}, "run_times": {"this_property": ["r²SCAN single point with independent-particle optics (6 atoms, 864 k-points, 432-point k-mesh for the optics, 58 bands, k·p interpolation between the k-points): 28 s on 4 vCPUs (AMD EPYC)."]}}